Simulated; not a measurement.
{"fragment": "Ti(N(CH3)2)2(HCl)(NH)", "formula": "TiC4H14N3Cl", "face": "TiN(100)", "about": "Part of a network of reactions for the thermal atomic layer deposition of TiN on itself. The slab was cut from the crystal at rev-vdW-DF2's lattice (a = 4.230 Å), and is 6.4 Å thick, with its lowest 50% of atoms held and N and Ti outermost. In rev-vdW-DF2 it had the lowest surface energy of 6 endings with the film's own formula, of 6 low-index faces that aren't polar, each in its smallest cell. In rev-vdW-DF2's tests of this slab with Cl, CO and an adatom, a finer k-mesh than the energies' moved an energy of adsorption by up to 0.03 eV (1.4%), a wider cell (where the site was the same) by 0.010 eV (0.5%), and more held layers by 0.12 eV (6.2%), where the percentages are of those energies' mean size. Its low work function can bring the program's warning of density in the vacuum, but 7.5 Å more vacuum moved the energies of NH₃, NH₂ and Br by under 0.001 eV (0.1% of their binding). Vibrations are taken on a rigid slab, so by the reduced mass the stretch of a bond to one of its N, other than H's, can be a quarter or more too low.", "method": "Plane-wave PAW DFT. rev-vdW-DF2 made the structures and vibrations, from starts that learned potentials proposed, and r²SCAN+rVV10, optB88-vdW and RPBE are single points on those structures. optB88-vdW is close kin to rev-vdW-DF2, so their agreement shows little, and RPBE has no dispersion, so it binds large fragments too weakly. A star marks what is adsorbed. Each fragment is alone in its cell on a clean face, where a film that grows is crowded and rough. Energies are electronic, with no zero-point energy unless they say so. The slab is Ti48N48, with its lowest 48 atoms held, in a cell of 1.07 nm² by 25 Å, with a dipole correction. Its k-mesh is 2×2 shifted for structures and 3×3 for energies, which are extrapolated from a Gaussian smearing of 0.2 eV. Each energy had a search for lower electronic states. rev-vdW-DF2's also tested for a magnet, and the other methods have spin only where it found one. Free molecules and solids were relaxed in rev-vdW-DF2 too, in cells and meshes of their own, and each method has one cutoff for them and the slab. Atoms count as bonded within 1.22 times the sum of their covalent radii plus 0.1 Å, and hollows of different stacking aren't told apart. Wavenumbers are with the slab held still, so by the reduced mass the stretch of a bond to one of its atoms is too low, by up to about half where that atom is much the lighter.", "search": "The learned potential PET-MAD relaxed 112 starts, which were made by docking it at random sites. It then tried 96 changes to the lowest. Another learned potential relaxed 144 more starts. DFT relaxed 2 of the proposed structures.", "known_errors": ["Against 9 binding energies of H, O and small molecules on Ru, Rh and Ir, derived from measurements, the mean absolute error was 0.33 eV (29% of the mean size) in rev-vdW-DF2, 0.49 (43%) in r²SCAN+rVV10, 0.33 (29%) in optB88-vdW and 0.29 (25%) in RPBE. In rev-vdW-DF2, all of them were too strong. RPBE's error is mostly that of NH₃ and two alkanes, which it binds too weakly or not at all. In rev-vdW-DF2, 7 differences between them of over 0.2 eV (0.61 on average) were 25% off, and 100% had the right sign. So rev-vdW-DF2 missed our pass mark (0.2 eV and 25%, with differences under 50% off and 85% right in sign). Trends between faces are barely tested. No measured case had a halogen, a precursor or a large ligand, or was on Mo or a compound.", "In all 26 whole reactions that were checked against tabulated enthalpies (of metal halides, carbonyls and RuO₄), all four methods put the way from the gaseous precursor to the film too far uphill, by a mean 1.6 to 1.9 eV a molecule (47% to 57% of the mean size). Their spread doesn't show this error, and how it's shared among the steps is unknown.", "A random 75 early fragments were searched again, about three times as hard and from another seed. In rev-vdW-DF2 that found a state over 0.1 eV lower (3% of a mean formation energy) in 6 of them, by at most 0.8 eV. The larger ones among them had had about 50 to 65 starts on PET-MAD, where later ones have 112."], "first_starts_that_became_something_else_on_PET-MAD": {"Ti(N(CH3)2)2(NH)Cl* + H*": 60, "Ti(HN(CH3)2)(N(CH3)2)(NH)Cl*": 22, "Ti(N(CH3)2)2(NH2)Cl*": 9, "Ti(N(CH3)2)2(NH)* + Cl* + H*": 6, "others": 5}, "formation_energy_eV": {"reaction": "Ti(solid) + 4 CH4(g) + 3 NH3(g) + HCl(g) → Ti(N(CH3)2)2(HCl)(NH)* + 6 H2(g)", "rev-vdW-DF2": 0.04, "r²SCAN+rVV10": 0.05, "optB88-vdW": -0.45, "RPBE": 3.44, "range": "3.89 eV, 391% of their mean size (0.50 eV without RPBE)", "signs": "differ"}, "in_rev-vdW-DF2": {"bonded": "Ti to 1 N and 4 Ti; N to 1 Ti (×3)", "bonds_to_the_slab_Å": {"Ti1–N(s)": [1.99], "Ti1–Ti(s)": [2.78, 3.0, 3.02, 3.34], "N6–Ti(s)": [2.3], "N15–Ti(s)": [2.32], "N22–Ti(s)": [2.06]}, "own_bonds_Å": {"Ti1–N6": 2.1, "C2–N6": 1.46, "N6–C7": 1.47, "Ti1–N15": 2.12, "C11–N15": 1.46, "N15–C16": 1.46, "Ti1–Cl20": 2.81, "Cl20–H21": 1.31, "Ti1–N22": 1.8}, "bader_charge_e": -0.39, "bader_charges_e": {"Ti1": 1.79, "C2": 0.32, "N6": -1.16, "C7": 0.31, "C11": 0.32, "N15": -1.16, "C16": 0.32, "Cl20": -0.31, "N22": -1.27}, "work_function_eV": {"clean": 3.17, "with_it": 2.65}, "d_band_centre_of_the_bonded_atoms_when_clean_eV": 0.79, "largest_move_of_a_slab_atom_Å": 0.18, "wavenumbers_cm-1": "40 64 79 86 94 119 130 155 173 189 191 215 226 234 241 254 278 286 292 296 311 329 333 376 401 405 410 486 492 500 749 910 918 1021 1025 1059 1062 1104 1109 1113 1116 1194 1198 1374 1374 1395 1398 1399 1403 1411 1431 1433 1435 1446 1449 2596 2741 2808 2812 2846 2857 2861 2864 2876 2953 2970 3007 3015 3404", "poses_and_their_eV_above_it_on_the_structures_mesh": [["Ti to 1 N and 4 Ti; N to 1 Ti (×3)", 0.0], ["Ti to 1 N and 3 Ti; N to 1 Ti (×2)", 1.57]], "structure_Å": "Ti1 0.00 0.00 2.06; C2 -1.99 -2.12 2.90; H3 -1.95 -2.06 4.01; H4 -1.17 -2.76 2.55; H5 -2.94 -2.64 2.64; N6 -1.93 -0.79 2.29; C7 -2.97 0.05 2.90; H8 -3.97 -0.40 2.73; H9 -2.83 0.13 4.00; H10 -2.94 1.06 2.47; C11 2.73 1.18 2.90; H12 3.82 1.18 2.74; H13 2.60 1.20 4.02; H14 2.29 2.10 2.50; N15 2.10 0.00 2.30; C16 2.73 -1.19 2.88; H17 2.70 -1.17 3.98; H18 3.81 -1.26 2.59; H19 2.24 -2.11 2.52; Cl20 0.05 -0.14 4.86; H21 1.16 0.55 4.84; N22 -0.34 1.77 2.07; H23 -0.59 2.54 2.70; Ti(s) -0.36 1.86 0.01; Ti(s) -2.06 -0.74 0.00; Ti(s) 0.50 -2.45 -0.15; Ti(s) 2.20 0.12 -0.01; N(s) 0.07 -0.29 0.09"}, "run_times": ["a search for a fragment's poses with the learned potential PET-MAD (119 atoms): 736 s on 16 vCPUs (AMD EPYC).", "relaxations with a learned potential, and not DFT (119 atoms): 39 s on one shared H100.", "rev-vdW-DF2 relaxation of a slab, 3 runs (96 to 119 atoms): 72 to 833 s each on 16 vCPUs (AMD EPYC, Intel Xeon).", "rev-vdW-DF2 single point on a slab, with a search for lower electronic states, 3 runs (96 to 119 atoms): 53 to 518 s each on 16 vCPUs (AMD EPYC, Intel Xeon).", "r²SCAN+rVV10 single point on a slab, with a search for lower electronic states, 2 runs (96 to 119 atoms): 141 to 397 s each on 16 vCPUs (AMD EPYC, Intel Xeon).", "optB88-vdW single point on a slab, with a search for lower electronic states, 2 runs (96 to 119 atoms): 53 to 76 s each on 16 vCPUs (AMD EPYC).", "RPBE single point on a slab, with a search for lower electronic states, 2 runs (96 to 119 atoms): 74 to 125 s each on 16 vCPUs (Intel Xeon).", "rev-vdW-DF2 force constants of an adsorbate by finite differences in the DFT code, 4 runs (119 atoms): 560 to 1,973 s each on 16 vCPUs (AMD EPYC, Intel Xeon)."]}